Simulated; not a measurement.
{"formula": "Y6Ir2AuTe3", "space_group": "C2/m", "property": "Mössbauer parameters", "of": {"nucleus": "197Au"}, "method": {"name": "r²SCAN+rVV10", "program": "dft", "known_error": "Those of linear gold(I) were 11 to 38% too small, and those of square-planar gold(III) up to 1.9 mm/s off, most of all where the measured one is near zero."}, "notes": ["Spin–orbit coupling is left out, which can move the gradients at and beside Ir, Au and Te. In our tests it moved some heavy elements' by next to nothing, and Bi's in Bi₂Se₃ by over half.", "The line was fitted to shifts from −1.47 to +2.45 mm/s, so one outside that range may be further off."], "structure": {"cell": {"a": 7.186, "b": 12.437, "c": 7.597, "beta": 108.3}, "sites": [["Y", "4i", 0.2847, 0, 0.7919], ["Y", "8j", 0.2486, 0.1772, 0.2131], ["Ir", "4g", 0, 0.3322, 0], ["Au", "2a", 0, 0, 0], ["Te", "2d", 0, 0.5, 0.5], ["Te", "4h", 0, 0.16, 0.5]], "relaxed_in": "r²SCAN+rVV10", "starting_structure": "a calculated one from the Alexandria database"}, "values": {"sites": {"Au": {"isomer_shift_mm_per_s": null, "quadrupole_splitting_mm_per_s": 2.37, "Vzz_1e21_V_per_m2": 22.3, "asymmetry": 0.08, "Vzz_axis": "at 54° to its shortest bond (to Y)"}}}, "ground_state": {"method": "r²SCAN+rVV10", "program": "dft", "energy_above_hull_meV_per_atom": 72, "magnetic_order": "none"}, "notes_on_the_results": {"notes": ["The parameters are for atoms at rest. Velocities are for the γ ray of 77.3 keV. The splitting has the sign of eQVzz, for the ground level's tabulated quadrupole moment Q of +547 mb (Stone, IAEA, INDC(NDS)-0833, 2021).", "At Au the isomer shift comes out as +8.66 mm/s.", "By Löwdin's projections in the DFT code, Au's d orbitals hold 9.65 electrons, and dxy + dx²−y² − (dxz + dyz)/2 − dz² is −0.02, with z along the axis of Vzz. These counts move charge from anions to cations, so they compare only between sites with like neighbours, and to about 0.03 electron. A positive imbalance makes Vzz more positive, but uneven p orbitals, which aren't counted, often outweigh it.", "The isomer shift is against a source in Pt, from the density at the nucleus by a straight line that is fitted to the measured shifts of 12 sites. It misses those by nearly a fifth of their range, so the shift isn't given as a value."]}, "run_times": {"this_property": ["r²SCAN+rVV10 single point with electric field gradients (12 atoms, 648 k-points): 67 s on 16 vCPUs (Intel Xeon).", "r²SCAN+rVV10 single point with electric field gradients on a coarser k-mesh as a check (12 atoms, 294 k-points): 82 s on 4 vCPUs (Intel Xeon).", "r²SCAN+rVV10 single point (12 atoms, 294 k-points): 25 s on 16 vCPUs (AMD EPYC).", "Together these used 30 vCPU-minutes."]}}